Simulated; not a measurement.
{"material": "amorphous Ga₀.₈Sr₀.₂O₁.₄ on 4H-SiC", "family": "amorphous insulators on GaN and silicon carbide", "design": {"channel": "4H-SiC", "host": "Ga", "guest": "Sr", "share": 0.2, "nitrogen": 0}, "what": "one periodic stack of amorphous Ga₀.₈Sr₀.₂O₁.₄ and 4H-SiC(0001), with two interfaces", "formula": "Ga36Sr9C120H24O75Si120", "method": "Quenched from the melt with the learned potential PET-MAD, and partly relaxed in r²SCAN with the channel's inner planes held. The barriers use this stack's line-up, HSE06 edges for the channel, and dielectric-dependent PBE0 edges for the vibrating glass. The channel is two mirrored halves, whose backs are capped with hydrogen and face each other across a gap.", "check_against_measurements": {"summary": "Barriers for holes were compared with 18 photoemission values from three groups, mostly of simple oxides on GaN. A change of insulator within one group's values was 0.63 eV off, against 1.03 eV for predicting no change, but among the metal oxides alone it was hardly better than predicting no change. Barriers for electrons failed the same check (1.6 eV off, no better than no change), and oxynitrides, the interface's own dipole and the other properties are unchecked.", "properties": {"barrier for holes": {"bar": "missed, with an error in a change of 0.63 eV, where 0.5 was allowed and predicting no change gives 1.03", "least_change_taken_as_resolved": "0.65 eV"}}, "failed": {"barrier for electrons": "an error in a change of 1.63 eV, against a bar of 0.50 and 1.60 for predicting no change"}}, "known_limit": "Against 12 measured cases on GaN and SiC, ten of this method's conduction edges were within about 0.8 eV, as often high as low. MgO's was about 3 eV too low, and that of an oxide of Al and Ti 1.5 eV too high. So a change in the barrier for electrons between insulators was no better than predicting none.", "caveats": ["By our own rule, a cell is partly crystallised if its cations' strongest Bragg peak is over half a perfect crystal's. Glassy ones have 0.15 to 0.4 of it, and some lie between.", "The hybrid's gaps of these glasses can miss those of real films by about 2 eV either way. Silica's is 9.9 eV against a measured 8.9 (Afanas'ev and Stesmans, 2000), and MgO's barriers on GaN are 2.3 eV for holes and 0.1 for electrons, against a measured 1.2 and 2.8 (Supardan and colleagues, 2019)."], "quench_ps": 13.8, "partly_crystallised": false, "strongest_bragg_peak_of_the_cations": 0.191, "barriers_ev": {"electrons": -1.396, "holes": 3.415}, "r2scan_gap_at_one_k_point_ev": 1.176, "largest_force_left_ev_angstrom": 0.12, "structure_from_learned_potential": {"lattice_angstrom": [[9.228, 5.328, 0.0], [-9.228, 5.328, 0.0], [0.0, 0.0, 46.94]], "sites_fractional": [["Si", 0.9975, 0.4995, 0.5852], ["Si", 0.1679, 0.8332, 0.5827], ["Si", 0.003, 0.0009, 0.5838], ["Si", 0.1645, 0.3365, 0.5849], ["Si", 0.3342, 0.6689, 0.584], ["Si", 0.333, 0.1684, 0.5838], ["Si", 0.496, 0.5042, 0.5845], ["Si", 0.6689, 0.8325, 0.5861], ["Si", 0.5009, 0.003, 0.5843], ["Si", 0.6681, 0.3357, 0.5834], ["Si", 0.8312, 0.6636, 0.5843], ["Si", 0.8311, 0.1709, 0.5842], ["C", 0.1664, 0.666, 0.571], ["C", 0.3335, 0.0016, 0.5699], ["C", 0.1667, 0.1694, 0.5707], ["C", 0.3308, 0.5019, 0.5704], ["C", 0.5031, 0.835, 0.5713], ["C", 0.4993, 0.3366, 0.5713], ["C", 0.6662, 0.6676, 0.5708], ["C", 0.8341, 0.0013, 0.5721], ["C", 0.665, 0.1676, 0.5699], ["C", 0.8341, 0.5012, 0.5699], ["C", 0.9997, 0.8326, 0.5706], ["C", 0.999, 0.3346, 0.5704], ["Si", 0.1663, 0.6661, 0.5305], ["Si", 0.3336, 0.0005, 0.5302], ["Si", 0.1665, 0.1673, 0.5305], ["Si", 0.3327, 0.5004, 0.5304], ["Si", 0.501, 0.8335, 0.5308], ["Si", 0.4998, 0.3341, 0.5307], ["Si", 0.6664, 0.6668, 0.5307], ["Si", 0.8331, 0.0, 0.531], ["Si", 0.6663, 0.1668, 0.5302], ["Si", 0.8337, 0.5002, 0.5303], ["Si", 0.9998, 0.833, 0.5304], ["Si", 0.9998, 0.3336, 0.5306], ["C", 0.1667, 0.5, 0.5169], ["C", 0.3333, 0.8333, 0.5169], ["C", 0.1667, 1.0, 0.5169], ["C", 0.3333, 0.3333, 0.5169], ["C", 0.5, 0.6667, 0.5169], ["C", 0.5, 0.1667, 0.5169], ["C", 0.6667, 0.5, 0.5169], ["C", 0.8333, 0.8333, 0.5169], ["C", 0.6667, 1.0, 0.5169], ["C", 0.8333, 0.3333, 0.5169], ["C", 0.0, 0.6667, 0.5169], ["C", 0.0, 0.1667, 0.5169], ["Si", 0.1667, 0.5, 0.4765], ["Si", 0.3333, 0.8333, 0.4765], ["Si", 0.1667, 1.0, 0.4765], ["Si", 0.3333, 0.3333, 0.4765], ["Si", 0.5, 0.6667, 0.4765], ["Si", 0.5, 0.1667, 0.4765], ["Si", 0.6667, 0.5, 0.4765], ["Si", 0.8333, 0.8333, 0.4765], ["Si", 0.6667, 1.0, 0.4765], ["Si", 0.8333, 0.3333, 0.4765], ["Si", 0.0, 0.6667, 0.4765], ["Si", 0.0, 0.1667, 0.4765], ["C", 0.1667, 0.6667, 0.4631], ["C", 0.3333, 0.0, 0.4631], ["C", 0.1667, 0.1667, 0.4631], ["C", 0.3333, 0.5, 0.4631], ["C", 0.5, 0.8333, 0.4631], ["C", 0.5, 0.3333, 0.4631], ["C", 0.6667, 0.6667, 0.4631], ["C", 0.8333, 0.0, 0.4631], ["C", 0.6667, 0.1667, 0.4631], ["C", 0.8333, 0.5, 0.4631], ["C", 0.0, 0.8333, 0.4631], ["C", 0.0, 0.3333, 0.4631], ["Si", 0.1667, 0.6667, 0.4229], ["Si", 0.3333, 0.0, 0.4229], ["Si", 0.1667, 0.1667, 0.4229], ["Si", 0.3333, 0.5, 0.4229], ["Si", 0.5, 0.8333, 0.4229], ["Si", 0.5, 0.3333, 0.4229], ["Si", 0.6667, 0.6667, 0.4229], ["Si", 0.8333, 0.0, 0.4229], ["Si", 0.6667, 0.1667, 0.4229], ["Si", 0.8333, 0.5, 0.4229], ["Si", 0.0, 0.8333, 0.4229], ["Si", 0.0, 0.3333, 0.4229], ["C", 1.0, 0.5, 0.4096], ["C", 0.1667, 0.8333, 0.4096], ["C", 0.0, 0.0, 0.4096], ["C", 0.1667, 0.3333, 0.4096], ["C", 0.3333, 0.6667, 0.4096], ["C", 0.3333, 0.1667, 0.4096], ["C", 0.5, 0.5, 0.4096], ["C", 0.6667, 0.8333, 0.4096], ["C", 0.5, 1.0, 0.4096], ["C", 0.6667, 0.3333, 0.4096], ["C", 0.8333, 0.6667, 0.4096], ["C", 0.8333, 0.1667, 0.4096], ["Si", 1.0, 0.5, 0.3693], ["Si", 0.1667, 0.8333, 0.3693], ["Si", 0.0, 0.0, 0.3693], ["Si", 0.1667, 0.3333, 0.3693], ["Si", 0.3333, 0.6667, 0.3693], ["Si", 0.3333, 0.1667, 0.3693], ["Si", 0.5, 0.5, 0.3693], ["Si", 0.6667, 0.8333, 0.3693], ["Si", 0.5, 1.0, 0.3693], ["Si", 0.6667, 0.3333, 0.3693], ["Si", 0.8333, 0.6667, 0.3693], ["Si", 0.8333, 0.1667, 0.3693], ["C", 0.1667, 0.6667, 0.3558], ["C", 0.3333, 0.0, 0.3558], ["C", 0.1667, 0.1667, 0.3558], ["C", 0.3333, 0.5, 0.3558], ["C", 0.5, 0.8333, 0.3558], ["C", 0.5, 0.3333, 0.3558], ["C", 0.6667, 0.6667, 0.3558], ["C", 0.8333, 0.0, 0.3558], ["C", 0.6667, 0.1667, 0.3558], ["C", 0.8333, 0.5, 0.3558], ["C", 0.0, 0.8333, 0.3558], ["C", 0.0, 0.3333, 0.3558], ["H", 0.1667, 0.6667, 0.333], ["H", 0.3333, 0.0, 0.333], ["H", 0.1667, 0.1667, 0.333], ["H", 0.3333, 0.5, 0.333], ["H", 0.5, 0.8333, 0.333], ["H", 0.5, 0.3333, 0.333], ["H", 0.6667, 0.6667, 0.333], ["H", 0.8333, 0.0, 0.333], ["H", 0.6667, 0.1667, 0.333], ["H", 0.8333, 0.5, 0.333], ["H", 0.0, 0.8333, 0.333], ["H", 0.0, 0.3333, 0.333], ["Si", 0.0027, 0.5035, 0.9999], ["Si", 0.1668, 0.8369, 0.9992], ["Si", 0.0003, 0.9987, 0.9999], ["Si", 0.1709, 0.3364, 0.0006], ["Si", 0.335, 0.6667, 0.0007], ["Si", 0.3361, 0.168, 0.9991], ["Si", 0.5054, 0.4997, 0.0017], ["Si", 0.6654, 0.8313, 0.0009], ["Si", 0.5005, 0.9993, 0.9988], ["Si", 0.6688, 0.3349, 0.9988], ["Si", 0.8368, 0.6702, 0.9988], ["Si", 0.8389, 0.1681, 0.0003], ["C", 0.1686, 0.6698, 0.013], ["C", 0.335, 0.0011, 0.013], ["C", 0.1679, 0.1672, 0.0123], ["C", 0.3363, 0.5005, 0.0142], ["C", 0.4999, 0.8341, 0.0135], ["C", 0.5025, 0.332, 0.0139], ["C", 0.6703, 0.6676, 0.0139], ["C", 0.8347, 0.0004, 0.0135], ["C", 0.6699, 0.1673, 0.0123], ["C", 0.8346, 0.5018, 0.0124], ["C", 0.0012, 0.8348, 0.0136], ["C", 0.0032, 0.3357, 0.0135], ["Si", 0.1669, 0.6676, 0.0533], ["Si", 0.3337, 0.0002, 0.0532], ["Si", 0.167, 0.1666, 0.0532], ["Si", 0.3336, 0.4999, 0.054], ["Si", 0.4997, 0.8338, 0.0536], ["Si", 0.5006, 0.3327, 0.0536], ["Si", 0.6677, 0.6669, 0.0538], ["Si", 0.8336, 0.0001, 0.0537], ["Si", 0.667, 0.1667, 0.0531], ["Si", 0.8332, 0.5003, 0.053], ["Si", 0.0, 0.8334, 0.0535], ["Si", 0.0004, 0.3337, 0.0537], ["C", 0.1667, 0.5, 0.0669], ["C", 0.3333, 0.8333, 0.0669], ["C", 0.1667, 1.0, 0.0669], ["C", 0.3333, 0.3333, 0.0669], ["C", 0.5, 0.6667, 0.0669], ["C", 0.5, 0.1667, 0.0669], ["C", 0.6667, 0.5, 0.0669], ["C", 0.8333, 0.8333, 0.0669], ["C", 0.6667, 1.0, 0.0669], ["C", 0.8333, 0.3333, 0.0669], ["C", 0.0, 0.6667, 0.0669], ["C", 0.0, 0.1667, 0.0669], ["Si", 0.1667, 0.5, 0.1073], ["Si", 0.3333, 0.8333, 0.1073], ["Si", 0.1667, 1.0, 0.1073], ["Si", 0.3333, 0.3333, 0.1073], ["Si", 0.5, 0.6667, 0.1073], ["Si", 0.5, 0.1667, 0.1073], ["Si", 0.6667, 0.5, 0.1073], ["Si", 0.8333, 0.8333, 0.1073], ["Si", 0.6667, 1.0, 0.1073], ["Si", 0.8333, 0.3333, 0.1073], ["Si", 0.0, 0.6667, 0.1073], ["Si", 0.0, 0.1667, 0.1073], ["C", 0.1667, 0.6667, 0.1207], ["C", 0.3333, 0.0, 0.1207], ["C", 0.1667, 0.1667, 0.1207], ["C", 0.3333, 0.5, 0.1207], ["C", 0.5, 0.8333, 0.1207], ["C", 0.5, 0.3333, 0.1207], ["C", 0.6667, 0.6667, 0.1207], ["C", 0.8333, 0.0, 0.1207], ["C", 0.6667, 0.1667, 0.1207], ["C", 0.8333, 0.5, 0.1207], ["C", 0.0, 0.8333, 0.1207], ["C", 0.0, 0.3333, 0.1207], ["Si", 0.1667, 0.6667, 0.1609], ["Si", 0.3333, 0.0, 0.1609], ["Si", 0.1667, 0.1667, 0.1609], ["Si", 0.3333, 0.5, 0.1609], ["Si", 0.5, 0.8333, 0.1609], ["Si", 0.5, 0.3333, 0.1609], ["Si", 0.6667, 0.6667, 0.1609], ["Si", 0.8333, 0.0, 0.1609], ["Si", 0.6667, 0.1667, 0.1609], ["Si", 0.8333, 0.5, 0.1609], ["Si", 0.0, 0.8333, 0.1609], ["Si", 0.0, 0.3333, 0.1609], ["C", 1.0, 0.5, 0.1742], ["C", 0.1667, 0.8333, 0.1742], ["C", 0.0, 0.0, 0.1742], ["C", 0.1667, 0.3333, 0.1742], ["C", 0.3333, 0.6667, 0.1742], ["C", 0.3333, 0.1667, 0.1742], ["C", 0.5, 0.5, 0.1742], ["C", 0.6667, 0.8333, 0.1742], ["C", 0.5, 1.0, 0.1742], ["C", 0.6667, 0.3333, 0.1742], ["C", 0.8333, 0.6667, 0.1742], ["C", 0.8333, 0.1667, 0.1742], ["Si", 1.0, 0.5, 0.2146], ["Si", 0.1667, 0.8333, 0.2146], ["Si", 0.0, 0.0, 0.2146], ["Si", 0.1667, 0.3333, 0.2146], ["Si", 0.3333, 0.6667, 0.2146], ["Si", 0.3333, 0.1667, 0.2146], ["Si", 0.5, 0.5, 0.2146], ["Si", 0.6667, 0.8333, 0.2146], ["Si", 0.5, 1.0, 0.2146], ["Si", 0.6667, 0.3333, 0.2146], ["Si", 0.8333, 0.6667, 0.2146], ["Si", 0.8333, 0.1667, 0.2146], ["C", 0.1667, 0.6667, 0.228], ["C", 0.3333, 0.0, 0.228], ["C", 0.1667, 0.1667, 0.228], ["C", 0.3333, 0.5, 0.228], ["C", 0.5, 0.8333, 0.228], ["C", 0.5, 0.3333, 0.228], ["C", 0.6667, 0.6667, 0.228], ["C", 0.8333, 0.0, 0.228], ["C", 0.6667, 0.1667, 0.228], ["C", 0.8333, 0.5, 0.228], ["C", 0.0, 0.8333, 0.228], ["C", 0.0, 0.3333, 0.228], ["H", 0.1667, 0.6667, 0.2508], ["H", 0.3333, 0.0, 0.2508], ["H", 0.1667, 0.1667, 0.2508], ["H", 0.3333, 0.5, 0.2508], ["H", 0.5, 0.8333, 0.2508], ["H", 0.5, 0.3333, 0.2508], ["H", 0.6667, 0.6667, 0.2508], ["H", 0.8333, 0.0, 0.2508], ["H", 0.6667, 0.1667, 0.2508], ["H", 0.8333, 0.5, 0.2508], ["H", 0.0, 0.8333, 0.2508], ["H", 0.0, 0.3333, 0.2508], ["Ga", 0.536, 0.2549, 0.7203], ["Ga", 0.1489, 0.732, 0.7412], ["Ga", 0.4852, 0.9653, 0.7346], ["O", 0.3435, 0.1717, 0.9645], ["O", 0.9873, 0.9872, 0.9645], ["Ga", 0.1393, 0.367, 0.6562], ["Sr", 0.899, 0.3633, 0.8739], ["O", 0.6694, 0.8099, 0.8647], ["Ga", 0.8394, 0.4938, 0.7385], ["O", 0.7218, 0.4322, 0.8857], ["O", 0.3823, 0.0914, 0.7399], ["O", 0.1374, 0.1988, 0.6694], ["O", 0.1548, 0.0122, 0.8396], ["O", 0.3806, 0.2233, 0.6969], ["Sr", 0.2376, 0.3719, 0.8835], ["O", 0.8444, 0.6804, 0.9641], ["O", 0.3142, 0.4617, 0.7864], ["O", 0.6761, 0.8242, 0.6218], ["O", 0.8994, 0.8362, 0.6695], ["O", 0.5361, 0.9089, 0.8266], ["O", 0.7894, 0.2229, 0.8087], ["Ga", 0.8906, 0.1281, 0.7869], ["O", 0.9103, 0.3755, 0.7256], ["O", 0.8271, 0.0759, 0.7034], ["O", 0.4972, 0.0051, 0.9639], ["O", 0.8237, 0.1811, 0.6185], ["O", 0.4952, 0.0007, 0.6188], ["O", 0.014, 0.3304, 0.7763], ["O", 0.0452, 0.7686, 0.909], ["Sr", 0.8705, 0.0465, 0.6529], ["O", 0.9825, 0.1119, 0.8751], ["Ga", 0.7308, 0.9294, 0.7278], ["Ga", 0.9277, 0.4164, 0.7981], ["O", 0.2682, 0.9601, 0.6641], ["Sr", 0.0475, 0.7724, 0.8589], ["O", 0.4535, 0.944, 0.774], ["Ga", 0.7357, 0.7989, 0.8283], ["Ga", 0.2267, 0.4814, 0.8194], ["O", 0.1796, 0.8411, 0.6181], ["Ga", 0.996, 0.8295, 0.9416], ["O", 0.1077, 0.9951, 0.7146], ["Ga", 0.4984, 0.1672, 0.9488], ["O", 0.7311, 0.0226, 0.9162], ["O", 0.1673, 0.3441, 0.6191], ["Ga", 0.5741, 0.8813, 0.7891], ["O", 0.1655, 0.2776, 0.8263], ["Ga", 0.3437, 0.6936, 0.6991], ["O", 0.0596, 0.4967, 0.8276], ["O", 0.7168, 0.3165, 0.6735], ["O", 0.7301, 0.0044, 0.7648], ["Ga", 0.2095, 0.2597, 0.784], ["O", 0.9712, 0.6818, 0.7237], ["O", 0.902, 0.5401, 0.7756], ["Ga", 0.3219, 0.0197, 0.776], ["Ga", 0.9297, 0.8215, 0.7064], ["Ga", 0.6375, 0.108, 0.8332], ["O", 0.3361, 0.6557, 0.9659], ["Ga", 0.8306, 0.3439, 0.6391], ["O", 0.866, 0.1697, 0.9646], ["Ga", 0.8145, 0.9591, 0.8885], ["O", 0.6589, 0.3291, 0.9639], ["O", 0.6172, 0.1368, 0.7178], ["O", 0.8637, 0.7394, 0.8282], ["O", 0.6192, 0.7375, 0.7948], ["O", 0.0079, 0.4991, 0.9652], ["Ga", 0.4767, 0.7742, 0.8586], ["Ga", 0.7483, 0.718, 0.6448], ["Ga", 0.3596, 0.51, 0.9495], ["O", 0.2103, 0.5974, 0.733], ["O", 0.5091, 0.1687, 0.8416], ["Ga", 0.3369, 0.1715, 0.8349], ["O", 0.4852, 0.5149, 0.619], ["Sr", 0.5137, 0.5747, 0.7505], ["O", 0.1616, 0.8409, 0.7725], ["O", 0.6634, 0.832, 0.9666], ["O", 0.7044, 0.1248, 0.8692], ["Ga", 0.0859, 0.3987, 0.7397], ["O", 0.0421, 0.0921, 0.7769], ["O", 0.2996, 0.8496, 0.715], ["O", 0.1776, 0.3523, 0.9647], ["O", 0.3891, 0.2879, 0.8667], ["O", 0.9883, 0.4926, 0.6196], ["O", 0.2051, 0.3198, 0.7346], ["Sr", 0.929, 0.8183, 0.7792], ["O", 0.5209, 0.8073, 0.7273], ["Ga", 0.1873, 0.1987, 0.7055], ["O", 0.2913, 0.5262, 0.675], ["Ga", 0.3483, 0.8587, 0.6393], ["O", 0.5065, 0.4998, 0.9672], ["Ga", 0.8043, 0.2398, 0.6965], ["O", 0.3371, 0.1811, 0.7943], ["O", 0.6749, 0.3384, 0.6178], ["Ga", 0.5503, 0.2799, 0.8774], ["Sr", 0.5125, 0.3483, 0.6512], ["O", 0.9545, 0.3162, 0.6672], ["O", 0.1541, 0.8384, 0.9646], ["O", 0.3424, 0.5901, 0.8489], ["O", 0.5904, 0.625, 0.6682], ["Ga", 0.0087, 0.3471, 0.9475], ["Ga", 0.0322, 0.089, 0.8392], ["O", 0.0137, 0.9955, 0.619], ["Ga", 0.8122, 0.9732, 0.947], ["O", 0.79, 0.7966, 0.7331], ["Ga", 0.2792, 0.0085, 0.7015], ["O", 0.424, 0.8496, 0.8882], ["O", 0.3263, 0.1626, 0.6188], ["Sr", 0.6727, 0.5779, 0.9235], ["O", 0.8495, 0.8635, 0.9186], ["O", 0.3389, 0.6817, 0.6194], ["O", 0.0614, 0.4095, 0.9118], ["O", 0.4177, 0.5321, 0.9138], ["O", 0.8272, 0.6553, 0.6188], ["O", 0.8554, 0.0039, 0.8198], ["Ga", 0.4514, 0.6402, 0.646], ["O", 0.645, 0.4337, 0.7355], ["Ga", 0.5774, 0.0255, 0.899], ["Ga", 0.1723, 0.0016, 0.6358], ["Sr", 0.2253, 0.7192, 0.9278], ["O", 0.4361, 0.8042, 0.6676], ["O", 0.5077, 0.1475, 0.9097]]}, "structure_after_r2scan": {"lattice_angstrom": [[9.228, 5.328, 0.0], [-9.228, 5.328, 0.0], [0.0, 0.0, 46.94]], "sites_fractional": [["Si", 0.0001, 0.5002, 0.5837], ["Si", 0.1676, 0.8313, 0.582], ["Si", 0.0026, 0.9992, 0.5837], ["Si", 0.1632, 0.3351, 0.5852], ["Si", 0.3337, 0.6678, 0.5834], ["Si", 0.3318, 0.1663, 0.5836], ["Si", 0.4951, 0.503, 0.5842], ["Si", 0.6681, 0.8307, 0.5854], ["Si", 0.5002, 0.0011, 0.5841], ["Si", 0.6677, 0.3337, 0.5836], ["Si", 0.8302, 0.662, 0.5841], ["Si", 0.8315, 0.1672, 0.5828], ["C", 0.1672, 0.6657, 0.5702], ["C", 0.3333, 0.0006, 0.5699], ["C", 0.1661, 0.1685, 0.5709], ["C", 0.3296, 0.5, 0.5705], ["C", 0.5026, 0.834, 0.5712], ["C", 0.4995, 0.3352, 0.5719], ["C", 0.6654, 0.6658, 0.5707], ["C", 0.8339, 0.9988, 0.5718], ["C", 0.6648, 0.1664, 0.57], ["C", 0.8334, 0.4993, 0.5701], ["C", 0.999, 0.8309, 0.5707], ["C", 0.999, 0.3332, 0.5701], ["Si", 0.1666, 0.666, 0.53], ["Si", 0.3336, 0.0004, 0.53], ["Si", 0.1664, 0.1672, 0.5305], ["Si", 0.3323, 0.4999, 0.5303], ["Si", 0.501, 0.8334, 0.5306], ["Si", 0.5, 0.3338, 0.5307], ["Si", 0.6662, 0.6666, 0.5305], ["Si", 0.8333, 0.9994, 0.5307], ["Si", 0.666, 0.1666, 0.5301], ["Si", 0.8333, 0.4997, 0.5302], ["Si", 0.9996, 0.8327, 0.5303], ["Si", 0.0001, 0.3334, 0.5302], ["C", 0.1667, 0.5, 0.5169], ["C", 0.3333, 0.8333, 0.5169], ["C", 0.1667, 1.0, 0.5169], ["C", 0.3333, 0.3333, 0.5169], ["C", 0.5, 0.6667, 0.5169], ["C", 0.5, 0.1667, 0.5169], ["C", 0.6667, 0.5, 0.5169], ["C", 0.8333, 0.8333, 0.5169], ["C", 0.6667, 1.0, 0.5169], ["C", 0.8333, 0.3333, 0.5169], ["C", 0.0, 0.6667, 0.5169], ["C", 0.0, 0.1667, 0.5169], ["Si", 0.1667, 0.5, 0.4765], ["Si", 0.3333, 0.8333, 0.4765], ["Si", 0.1667, 1.0, 0.4765], ["Si", 0.3333, 0.3333, 0.4765], ["Si", 0.5, 0.6667, 0.4765], ["Si", 0.5, 0.1667, 0.4765], ["Si", 0.6667, 0.5, 0.4765], ["Si", 0.8333, 0.8333, 0.4765], ["Si", 0.6667, 1.0, 0.4765], ["Si", 0.8333, 0.3333, 0.4765], ["Si", 0.0, 0.6667, 0.4765], ["Si", 0.0, 0.1667, 0.4765], ["C", 0.1667, 0.6667, 0.4631], ["C", 0.3333, 0.0, 0.4631], ["C", 0.1667, 0.1667, 0.4631], ["C", 0.3333, 0.5, 0.4631], ["C", 0.5, 0.8333, 0.4631], ["C", 0.5, 0.3333, 0.4631], ["C", 0.6667, 0.6667, 0.4631], ["C", 0.8333, 0.0, 0.4631], ["C", 0.6667, 0.1667, 0.4631], ["C", 0.8333, 0.5, 0.4631], ["C", 0.0, 0.8333, 0.4631], ["C", 0.0, 0.3333, 0.4631], ["Si", 0.1667, 0.6667, 0.4229], ["Si", 0.3333, 0.0, 0.4229], ["Si", 0.1667, 0.1667, 0.4229], ["Si", 0.3333, 0.5, 0.4229], ["Si", 0.5, 0.8333, 0.4229], ["Si", 0.5, 0.3333, 0.4229], ["Si", 0.6667, 0.6667, 0.4229], ["Si", 0.8333, 0.0, 0.4229], ["Si", 0.6667, 0.1667, 0.4229], ["Si", 0.8333, 0.5, 0.4229], ["Si", 0.0, 0.8333, 0.4229], ["Si", 0.0, 0.3333, 0.4229], ["C", 1.0, 0.5, 0.4096], ["C", 0.1667, 0.8333, 0.4096], ["C", 0.0, 0.0, 0.4096], ["C", 0.1667, 0.3333, 0.4096], ["C", 0.3333, 0.6667, 0.4096], ["C", 0.3333, 0.1667, 0.4096], ["C", 0.5, 0.5, 0.4096], ["C", 0.6667, 0.8333, 0.4096], ["C", 0.5, 1.0, 0.4096], ["C", 0.6667, 0.3333, 0.4096], ["C", 0.8333, 0.6667, 0.4096], ["C", 0.8333, 0.1667, 0.4096], ["Si", 1.0, 0.5, 0.3693], ["Si", 0.1667, 0.8333, 0.3693], ["Si", 0.0, 0.0, 0.3693], ["Si", 0.1667, 0.3333, 0.3693], ["Si", 0.3333, 0.6667, 0.3693], ["Si", 0.3333, 0.1667, 0.3693], ["Si", 0.5, 0.5, 0.3693], ["Si", 0.6667, 0.8333, 0.3693], ["Si", 0.5, 1.0, 0.3693], ["Si", 0.6667, 0.3333, 0.3693], ["Si", 0.8333, 0.6667, 0.3693], ["Si", 0.8333, 0.1667, 0.3693], ["C", 0.1667, 0.6667, 0.3558], ["C", 0.3333, 0.0, 0.3558], ["C", 0.1667, 0.1667, 0.3558], ["C", 0.3333, 0.5, 0.3558], ["C", 0.5, 0.8333, 0.3558], ["C", 0.5, 0.3333, 0.3558], ["C", 0.6667, 0.6667, 0.3558], ["C", 0.8333, 0.0, 0.3558], ["C", 0.6667, 0.1667, 0.3558], ["C", 0.8333, 0.5, 0.3558], ["C", 0.0, 0.8333, 0.3558], ["C", 0.0, 0.3333, 0.3558], ["H", 0.1667, 0.6667, 0.333], ["H", 0.3333, 0.0, 0.333], ["H", 0.1667, 0.1667, 0.333], ["H", 0.3333, 0.5, 0.333], ["H", 0.5, 0.8333, 0.333], ["H", 0.5, 0.3333, 0.333], ["H", 0.6667, 0.6667, 0.333], ["H", 0.8333, 0.0, 0.333], ["H", 0.6667, 0.1667, 0.333], ["H", 0.8333, 0.5, 0.333], ["H", 0.0, 0.8333, 0.333], ["H", 0.0, 0.3333, 0.333], ["Si", 0.0008, 0.5018, 0.9999], ["Si", 0.1653, 0.8354, 0.9991], ["Si", 0.9986, 0.9972, 0.9999], ["Si", 0.1699, 0.3348, 0.0008], ["Si", 0.3339, 0.6657, 0.0006], ["Si", 0.3342, 0.1668, 0.9992], ["Si", 0.5043, 0.4988, 0.0019], ["Si", 0.6633, 0.8296, 0.001], ["Si", 0.4991, 0.9977, 0.9989], ["Si", 0.6671, 0.3336, 0.9987], ["Si", 0.8347, 0.6684, 0.9994], ["Si", 0.8364, 0.1658, 0.0005], ["C", 0.1674, 0.6683, 0.0128], ["C", 0.3335, 0.9998, 0.0128], ["C", 0.1663, 0.1658, 0.0123], ["C", 0.3353, 0.4995, 0.014], ["C", 0.4985, 0.8327, 0.0135], ["C", 0.5011, 0.3311, 0.0138], ["C", 0.6687, 0.6664, 0.014], ["C", 0.8332, 0.9988, 0.0135], ["C", 0.6685, 0.1662, 0.0121], ["C", 0.8332, 0.5001, 0.0124], ["C", 0.0001, 0.8337, 0.0136], ["C", 0.0017, 0.3341, 0.0132], ["Si", 0.1668, 0.6674, 0.0533], ["Si", 0.3333, 0.9998, 0.0531], ["Si", 0.1667, 0.1662, 0.0533], ["Si", 0.3335, 0.4998, 0.054], ["Si", 0.4993, 0.8334, 0.0536], ["Si", 0.5004, 0.3325, 0.0536], ["Si", 0.6674, 0.6666, 0.0539], ["Si", 0.8333, 0.9997, 0.0537], ["Si", 0.6668, 0.1665, 0.0531], ["Si", 0.8328, 0.4999, 0.0531], ["Si", 0.9999, 0.8333, 0.0535], ["Si", 0.0002, 0.3335, 0.0537], ["C", 0.1667, 0.5, 0.0669], ["C", 0.3333, 0.8333, 0.0669], ["C", 0.1667, 1.0, 0.0669], ["C", 0.3333, 0.3333, 0.0669], ["C", 0.5, 0.6667, 0.0669], ["C", 0.5, 0.1667, 0.0669], ["C", 0.6667, 0.5, 0.0669], ["C", 0.8333, 0.8333, 0.0669], ["C", 0.6667, 1.0, 0.0669], ["C", 0.8333, 0.3333, 0.0669], ["C", 0.0, 0.6667, 0.0669], ["C", 0.0, 0.1667, 0.0669], ["Si", 0.1667, 0.5, 0.1073], ["Si", 0.3333, 0.8333, 0.1073], ["Si", 0.1667, 1.0, 0.1073], ["Si", 0.3333, 0.3333, 0.1073], ["Si", 0.5, 0.6667, 0.1073], ["Si", 0.5, 0.1667, 0.1073], ["Si", 0.6667, 0.5, 0.1073], ["Si", 0.8333, 0.8333, 0.1073], ["Si", 0.6667, 1.0, 0.1073], ["Si", 0.8333, 0.3333, 0.1073], ["Si", 0.0, 0.6667, 0.1073], ["Si", 0.0, 0.1667, 0.1073], ["C", 0.1667, 0.6667, 0.1207], ["C", 0.3333, 0.0, 0.1207], ["C", 0.1667, 0.1667, 0.1207], ["C", 0.3333, 0.5, 0.1207], ["C", 0.5, 0.8333, 0.1207], ["C", 0.5, 0.3333, 0.1207], ["C", 0.6667, 0.6667, 0.1207], ["C", 0.8333, 0.0, 0.1207], ["C", 0.6667, 0.1667, 0.1207], ["C", 0.8333, 0.5, 0.1207], ["C", 0.0, 0.8333, 0.1207], ["C", 0.0, 0.3333, 0.1207], ["Si", 0.1667, 0.6667, 0.1609], ["Si", 0.3333, 0.0, 0.1609], ["Si", 0.1667, 0.1667, 0.1609], ["Si", 0.3333, 0.5, 0.1609], ["Si", 0.5, 0.8333, 0.1609], ["Si", 0.5, 0.3333, 0.1609], ["Si", 0.6667, 0.6667, 0.1609], ["Si", 0.8333, 0.0, 0.1609], ["Si", 0.6667, 0.1667, 0.1609], ["Si", 0.8333, 0.5, 0.1609], ["Si", 0.0, 0.8333, 0.1609], ["Si", 0.0, 0.3333, 0.1609], ["C", 1.0, 0.5, 0.1742], ["C", 0.1667, 0.8333, 0.1742], ["C", 0.0, 0.0, 0.1742], ["C", 0.1667, 0.3333, 0.1742], ["C", 0.3333, 0.6667, 0.1742], ["C", 0.3333, 0.1667, 0.1742], ["C", 0.5, 0.5, 0.1742], ["C", 0.6667, 0.8333, 0.1742], ["C", 0.5, 1.0, 0.1742], ["C", 0.6667, 0.3333, 0.1742], ["C", 0.8333, 0.6667, 0.1742], ["C", 0.8333, 0.1667, 0.1742], ["Si", 1.0, 0.5, 0.2146], ["Si", 0.1667, 0.8333, 0.2146], ["Si", 0.0, 0.0, 0.2146], ["Si", 0.1667, 0.3333, 0.2146], ["Si", 0.3333, 0.6667, 0.2146], ["Si", 0.3333, 0.1667, 0.2146], ["Si", 0.5, 0.5, 0.2146], ["Si", 0.6667, 0.8333, 0.2146], ["Si", 0.5, 1.0, 0.2146], ["Si", 0.6667, 0.3333, 0.2146], ["Si", 0.8333, 0.6667, 0.2146], ["Si", 0.8333, 0.1667, 0.2146], ["C", 0.1667, 0.6667, 0.228], ["C", 0.3333, 0.0, 0.228], ["C", 0.1667, 0.1667, 0.228], ["C", 0.3333, 0.5, 0.228], ["C", 0.5, 0.8333, 0.228], ["C", 0.5, 0.3333, 0.228], ["C", 0.6667, 0.6667, 0.228], ["C", 0.8333, 0.0, 0.228], ["C", 0.6667, 0.1667, 0.228], ["C", 0.8333, 0.5, 0.228], ["C", 0.0, 0.8333, 0.228], ["C", 0.0, 0.3333, 0.228], ["H", 0.1667, 0.6667, 0.2508], ["H", 0.3333, 0.0, 0.2508], ["H", 0.1667, 0.1667, 0.2508], ["H", 0.3333, 0.5, 0.2508], ["H", 0.5, 0.8333, 0.2508], ["H", 0.5, 0.3333, 0.2508], ["H", 0.6667, 0.6667, 0.2508], ["H", 0.8333, 0.0, 0.2508], ["H", 0.6667, 0.1667, 0.2508], ["H", 0.8333, 0.5, 0.2508], ["H", 0.0, 0.8333, 0.2508], ["H", 0.0, 0.3333, 0.2508], ["Ga", 0.5423, 0.252, 0.715], ["Ga", 0.1313, 0.7159, 0.7407], ["Ga", 0.4653, 0.9504, 0.7353], ["O", 0.3395, 0.1695, 0.9644], ["O", 0.9836, 0.9844, 0.9642], ["Ga", 0.1212, 0.3664, 0.6563], ["Sr", 0.8834, 0.3355, 0.8754], ["O", 0.6518, 0.7949, 0.865], ["Ga", 0.8224, 0.4788, 0.739], ["O", 0.7097, 0.4148, 0.8843], ["O", 0.3692, 0.075, 0.7385], ["O", 0.113, 0.2028, 0.6719], ["O", 0.1338, 0.9942, 0.8402], ["O", 0.3649, 0.2144, 0.6966], ["Sr", 0.2287, 0.359, 0.8854], ["O", 0.8402, 0.6762, 0.9645], ["O", 0.2923, 0.4465, 0.787], ["O", 0.6749, 0.8216, 0.6212], ["O", 0.8861, 0.8239, 0.6693], ["O", 0.5145, 0.8891, 0.827], ["O", 0.769, 0.2021, 0.8089], ["Ga", 0.8704, 0.1091, 0.7869], ["O", 0.9011, 0.3662, 0.7257], ["O", 0.8124, 0.0644, 0.7026], ["O", 0.4963, 0.003, 0.9639], ["O", 0.8261, 0.1746, 0.6174], ["O", 0.4953, 0.0001, 0.6188], ["O", 0.9933, 0.3113, 0.7765], ["O", 0.0252, 0.752, 0.9099], ["Sr", 0.8607, 0.0346, 0.6527], ["O", 0.9598, 0.1014, 0.8749], ["Ga", 0.713, 0.9184, 0.7273], ["Ga", 0.9081, 0.3966, 0.7986], ["O", 0.2643, 0.9551, 0.6639], ["Sr", 0.023, 0.7501, 0.8601], ["O", 0.4301, 0.9224, 0.7743], ["Ga", 0.715, 0.7807, 0.8286], ["Ga", 0.208, 0.4626, 0.8206], ["O", 0.1786, 0.8353, 0.6175], ["Ga", 0.99, 0.8255, 0.9426], ["O", 0.0933, 0.9849, 0.7133], ["Ga", 0.4942, 0.1632, 0.9496], ["O", 0.7173, 0.013, 0.9167], ["O", 0.16, 0.341, 0.6198], ["Ga", 0.5515, 0.8619, 0.7894], ["O", 0.1487, 0.2596, 0.8267], ["Ga", 0.335, 0.6905, 0.6988], ["O", 0.0385, 0.4727, 0.8285], ["O", 0.674, 0.3074, 0.6836], ["O", 0.7102, 0.9831, 0.7653], ["Ga", 0.1901, 0.2443, 0.7839], ["O", 0.9525, 0.668, 0.724], ["O", 0.8894, 0.524, 0.776], ["Ga", 0.3042, 0.0072, 0.7745], ["Ga", 0.9148, 0.8095, 0.7063], ["Ga", 0.6164, 0.0884, 0.8333], ["O", 0.3342, 0.6537, 0.9656], ["Ga", 0.8392, 0.3406, 0.6341], ["O", 0.8619, 0.1653, 0.9644], ["Ga", 0.7957, 0.9451, 0.889], ["O", 0.6565, 0.327, 0.9635], ["O", 0.6095, 0.1184, 0.7214], ["O", 0.8426, 0.7206, 0.8283], ["O", 0.5973, 0.7188, 0.7954], ["O", 0.0044, 0.4957, 0.965], ["Ga", 0.4587, 0.758, 0.8598], ["Ga", 0.7377, 0.7085, 0.6439], ["Ga", 0.3602, 0.5093, 0.9498], ["O", 0.196, 0.5846, 0.7342], ["O", 0.4902, 0.1521, 0.8409], ["Ga", 0.3168, 0.1531, 0.8349], ["O", 0.4828, 0.513, 0.6188], ["Sr", 0.4964, 0.553, 0.7515], ["O", 0.1431, 0.8293, 0.771], ["O", 0.6591, 0.8288, 0.9667], ["O", 0.6794, 0.1021, 0.8694], ["Ga", 0.0739, 0.3881, 0.741], ["O", 0.0232, 0.0766, 0.7765], ["O", 0.281, 0.8321, 0.714], ["O", 0.1764, 0.3503, 0.9646], ["O", 0.3733, 0.2719, 0.8663], ["O", 0.9965, 0.4958, 0.6184], ["O", 0.1928, 0.3075, 0.7362], ["Sr", 0.9108, 0.8035, 0.7793], ["O", 0.5035, 0.7926, 0.7268], ["Ga", 0.1761, 0.1904, 0.7062], ["O", 0.2755, 0.5247, 0.6747], ["Ga", 0.3482, 0.8559, 0.6388], ["O", 0.5058, 0.498, 0.9672], ["Ga", 0.7858, 0.2274, 0.698], ["O", 0.3158, 0.1637, 0.7941], ["O", 0.6762, 0.3336, 0.619], ["Ga", 0.5352, 0.2647, 0.8768], ["Sr", 0.5028, 0.3431, 0.651], ["O", 0.9256, 0.3148, 0.6665], ["O", 0.1506, 0.8354, 0.9643], ["O", 0.3236, 0.5748, 0.8498], ["O", 0.5801, 0.6187, 0.6678], ["Ga", 0.0063, 0.342, 0.9485], ["Ga", 0.0133, 0.0733, 0.8398], ["O", 0.0131, 0.9931, 0.6192], ["Ga", 0.8069, 0.9691, 0.9473], ["O", 0.7762, 0.7887, 0.7327], ["Ga", 0.2673, 0.9996, 0.7015], ["O", 0.406, 0.8342, 0.8891], ["O", 0.3236, 0.1582, 0.6188], ["Sr", 0.6718, 0.5634, 0.925], ["O", 0.8413, 0.858, 0.9185], ["O", 0.3357, 0.6798, 0.619], ["O", 0.0545, 0.4009, 0.9124], ["O", 0.4141, 0.5219, 0.9138], ["O", 0.8221, 0.6487, 0.6186], ["O", 0.8391, 0.9843, 0.8195], ["Ga", 0.443, 0.6352, 0.6457], ["O", 0.6282, 0.4162, 0.7379], ["Ga", 0.5585, 0.0098, 0.9006], ["Ga", 0.1708, 0.9925, 0.6345], ["Sr", 0.2029, 0.6986, 0.929], ["O", 0.4339, 0.8007, 0.6673], ["O", 0.4953, 0.1381, 0.91]]}, "definitions": "The barrier for holes is the channel's valence edge less the insulator's, and that for electrons is the insulator's conduction edge less the channel's. By our own rule, the glass's valence edge passes over one filled level for every 20 anions, which in oxides usually puts it 0.2 to 0.7 eV under the highest, and with nitrogen can put it further. Its conduction edge passes over up to as many empty levels that are spread over fewer than ten atoms.", "run_times": ["r²SCAN and HSE06 on the channel's crystal (8 atoms): 8 s on 16 vCPUs (Intel Xeon).", "melt, quench and vibrations of the glass with PET-MAD, 6 runs (120 atoms): 3,420 to 3,560 s each on 4 vCPUs (AMD EPYC).", "r²SCAN relaxation of the glass in the DFT code, 6 runs (120 atoms): 211 to 1,237 s each on 16 vCPUs (AMD EPYC).", "levels of the glass in the DFT code, once with HSE06 and twice with dielectric-dependent PBE0, 6 runs (120 atoms): 498 to 1,607 s each on 16 vCPUs (AMD EPYC, Intel Xeon).", "melt and quench of the insulator on the channel with PET-MAD, 10 runs (288 atoms): 855 to 1,769 s each on 16 vCPUs (AMD EPYC, Intel Xeon).", "r²SCAN relaxation of the stack in the DFT code, 10 runs (384 atoms): 223 to 893 s each on 16 vCPUs (AMD EPYC, Intel Xeon)."]}